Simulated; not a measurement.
{"formula": "Ca4NH5", "space_group": "Immm", "property": "band gap", "method": {"name": "HSE06, without phonons or spin–orbit coupling, but for the values that name the coupling", "program": "dft", "known_error": "In our tests on 150 semiconductors to which it gave 1 to 4 eV, HSE06 missed the measured gap by 0.3 eV on average, and was up to about 1 eV too narrow in ionic ones."}, "notes": ["Coordinates of k are in the reciprocal axes of the conventional cell."], "values": {"band_gap_eV": 2.45, "gap_type": "indirect", "valence_top_at": "zone-boundary point k = (0, 0.5, 0.5)", "conduction_bottom_at": "Γ", "least_direct_gap_eV": 2.49, "least_direct_gap_at": "Γ", "band_gap_with_spin_orbit_eV": 2.44}, "structure": {"cell": {"a": 3.588, "b": 6.529, "c": 12.838}, "sites": [["Ca", "4g", 0, 0.2583, 0], ["Ca", "4i", 0, 0, 0.3065], ["N", "2c", 0.5, 0.5, 0], ["H", "2b", 0, 0.5, 0.5], ["H", "8l", 0, 0.2703, 0.1774]], "relaxed_in": "r²SCAN", "starting_structure": "a calculated one from the Alexandria database"}, "ground_state": {"method": "r²SCAN", "program": "dft", "energy_above_hull_meV_per_atom": 52, "band_gap_eV": 1.77, "magnetic_order": "none"}, "notes_on_the_results": {"notes": ["The gap with spin–orbit coupling is HSE06's, less the 0.01 eV that the coupling takes from the gap in r²SCAN on this structure."]}, "run_times": {"this_property": ["HSE06 single point with band energies (10 atoms, 80 k-points, bands at 3 k-points): 12 s on 16 vCPUs (Intel Xeon).", "r²SCAN+SOC single point with band energies (10 atoms, 60 k-points, with a search for the band edges over many further k-points): 9 s on 16 vCPUs (Intel Xeon).", "Together these used 5.6 vCPU-minutes.", "Of these, the runs added for a study of the band edges with spin–orbit coupling (methods run: r²SCAN+SOC) used 2.4 vCPU-minutes.", "A calculation may also rest on runs that weren't added for it."]}}